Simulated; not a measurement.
{"formula": "Rb4BeAs2", "space_group": "R-3m", "property": "band gap", "method": {"name": "HSE06, without phonons or spin–orbit coupling, but for the values that name the coupling", "program": "dft", "known_error": "In our tests on 150 semiconductors to which it gave 1 to 4 eV, HSE06 missed the measured gap by 0.3 eV on average, and was up to about 1 eV too narrow in ionic ones."}, "notes": ["Coordinates of k are in the reciprocal axes of the conventional cell."], "structure": {"cell": {"a": 5.874, "c": 26.46}, "sites": [["Rb", "6c", 0, 0, 0.2084], ["Rb", "6c", 0, 0, 0.3714], ["Be", "3a", 0, 0, 0], ["As", "6c", 0, 0, 0.0782]], "relaxed_in": "r²SCAN+rVV10", "starting_structure": "a calculated one, made by putting other elements into a structure from the Materials Project or the Crystallography Open Database and relaxing it with the learned potential PET-OMat"}, "values": {"band_gap_eV": 1.44, "gap_type": "indirect", "valence_top_at": "zone-boundary point k = (0.5, 0, 0.5)", "conduction_bottom_at": "Γ", "least_direct_gap_eV": 1.57, "least_direct_gap_at": "Γ", "band_gap_with_spin_orbit_eV": 1.44}, "ground_state": {"method": "r²SCAN+rVV10", "program": "dft", "energy_above_hull_meV_per_atom": 0, "band_gap_eV": 1.11, "magnetic_order": "none"}, "notes_on_the_results": {"notes": ["Spin–orbit coupling doesn't change the gap in r²SCAN on this structure, and so is taken not to change HSE06's."]}, "run_times": {"this_property": ["HSE06 single point with band energies (7 atoms, 64 k-points, bands at 2 k-points): 18 s on 16 vCPUs (AMD EPYC).", "r²SCAN single point, 2 runs (7 atoms): 5 s (32 k-points) and 8 s (196 k-points) on 4 vCPUs (AMD EPYC).", "r²SCAN single point with band energies, 2 runs (7 atoms, 32 k-points): 6 s (bands at 19 k-points) and 8 s (bands at 40 k-points) on 4 vCPUs (AMD EPYC).", "r²SCAN+SOC single point with band energies (7 atoms, 32 k-points, with a search for the band edges over many further k-points): 6 s on 16 vCPUs (AMD EPYC).", "Together these used 8.2 vCPU-minutes.", "Of these, the runs added for a study of the band edges with spin–orbit coupling (methods run: r²SCAN, r²SCAN+SOC) used 3.4 vCPU-minutes.", "A calculation may also rest on runs that weren't added for it."]}}